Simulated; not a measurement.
{"formula": "ScHf6N8", "space_group": "Fm-3m", "property": "Raman spectrum", "method": {"name": "harmonic modes at Γ, from force constants by perturbation theory in r²SCAN", "program": "The DFT code, with our own scripts for the modes and their symmetries", "known_error": "In our tests on 8 metals, half of 23 measured Raman lines were met within 2.1%, but three were 13 to 15% off."}, "notes": ["Only a few kinds of bond are examined in naming a mode's motion, so it may also stretch others.", "The lines' areas aren't calculated.", "The k-points can move a metal's low modes far: in our tests a denser mesh raised one by half in one metal, and made a large imaginary one real in another.", "The values leave out spin–orbit coupling."], "caution": "Some of these results are doubtful; see the notes after them.", "values": {"lines_allowed_by_symmetry": 4, "strongest_line_cm-1": null, "strongest_line_percent_of_area": null, "strongest_line_efficiency_1e-9_per_cm_per_sr": null, "total_efficiency_1e-9_per_cm_per_sr": null, "lines": [{"frequency_cm-1": 472, "symmetry": "Eg", "kinetic_energy_and_motion": "N 100%; stretches Sc–N"}, {"frequency_cm-1": 560, "symmetry": "T2g", "kinetic_energy_and_motion": "N 100%; stretches Hf–N"}, {"frequency_cm-1": 603, "symmetry": "A1g", "kinetic_energy_and_motion": "N 100%; stretches Sc–N"}, {"frequency_cm-1": 632, "symmetry": "T2g", "kinetic_energy_and_motion": "N 100%; stretches Hf–N"}], "optical_modes_by_where_symmetry_allows_them": {"Raman": "A1g + Eg + 2T2g", "infrared": "6T1u", "neither Raman nor infrared": "A2u + Eu + T1g + 3T2u"}}, "structure": {"cell": {"a": 8.97}, "sites": [["Sc", "4a", 0, 0, 0], ["Hf", "24d", 0, 0.25, 0.25], ["N", "8c", 0.25, 0.25, 0.25], ["N", "24e", 0.2425, 0, 0]], "relaxed_in": "r²SCAN", "starting_structure": "a calculated one from the Alexandria database"}, "ground_state": {"method": "r²SCAN", "program": "dft", "energy_above_hull_meV_per_atom": 28, "magnetic_order": "none"}, "notes_on_the_results": {"notes": ["In r²SCAN the crystal has no gap, so any laser would be in resonance.", "A separate calculation of its harmonic spectrum, by frozen waves, found no imaginary mode at its own wavevectors."]}, "run_times": {"this_property": ["r²SCAN DFPT Γ-point phonons with their ground state (15 atoms, 8×8×8 k-mesh): 17 min on 16 vCPUs (AMD EPYC)."]}}